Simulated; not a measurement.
{"title": "H₂O breaking the last Si–Si back bond of (*Si)SiH₂(OH), on Si(111), with one H on each top Si atom", "sort": "cleavage of the last back bond", "process": "chemical etching, by neutral molecules or atoms in a vacuum, with no ions, light or solvent", "equation": "(*Si)SiH₂(OH) + H₂O(g) → *SiH + SiH₂(OH)₂(g)", "notation": "A star marks an atom that is bound to the rest of the solid, a dot a dangling bond, and (g) one molecule or atom in the gas.", "surface": "Si(111), with one H on each top Si atom. In place of one H, a further Si atom with H, H and OH was bound to the surface.", "molecules": ["H₂O, water"], "series": [{"series": "A molecule breaks one of a surface atom's bonds (the proton's relay: none; the surface: Si(111), with one H on each top Si atom; the site: 1; the bond: to *Si (a back bond); the atom's end groups: H₂(OH); the atom's bonds to the solid: 1; the added atom: Si)", "what_changes": "the etchant", "here": "H₂O"}, {"series": "A molecule breaks one of a surface atom's bonds (the etchant: H₂O; the proton's relay: none; the surface: Si(111), with one H on each top Si atom; the site: 1; the bond: to *Si (a back bond); the atom's bonds to the solid: 1; the added atom: Si)", "what_changes": "the atom's end groups", "here": "H₂(OH)"}], "method": {"slab": "The slab was cut from the bulk crystal, with 3 bilayers and an H-capped back. The lowest bilayer and its H are held. For this record DFT relaxed all but the 27 held atoms of the slab's 76 (Si₅₅H₂₀O), in a periodic cell of 11.53 by 11.53 Å at 120° (1.15 nm²) that is 27.5 Å high. The cell's sides and the held atoms' places were set beforehand, with our DFT code, another plane-wave PAW code.", "dft": "Plane-wave PAW DFT in VASP 6.6.1, with a cutoff of 500 eV, a 2×2 mesh of k-points shifted from Γ by 0.5 and 0.5 of a step, Gaussian smearing of 0.01 eV and a dipole correction. Each gas is one molecule in a box, at the same cutoff. The PAW datasets are VASP's H_GW, O_GW_new and Si, whose projectors are applied in real space on slabs. Structures were converged on r²SCAN+rVV10's own forces, to 0.03 eV/Å unless a doubt says otherwise, by our optimiser, in which a learned potential only chooses the next point. Each energy is then a single point from a fresh start, with its total moment held at a whole number. Where a closed shell on a slab had orbitals that polarise easily, or a narrow gap, a start with opposed moments was tried too, and a triplet if that won, if the gap was narrow or, in r²SCAN+rVV10, if one atom had filled and empty levels close together. A molecule with a small gap was tried at other total moments. Other methods began from r²SCAN+rVV10's moments, and on a slab kept an open shell's total. The lowest state is given, and that search can miss a lower one. The values in HSE06-D3(BJ), rev-vdW-DF2 and RPBE are such single points on r²SCAN+rVV10's structures, and not those methods' own minima or saddles. RPBE has no dispersion term, so can put a state that dispersion binds, as it does a large adsorbed molecule, far too high. Short launches in RPBE start each run, seed its spins, and print the charges of r²SCAN+rVV10's orbitals, which they then hold still. Their energies and forces, of which VASP can warn, aren't used. HSE06's exact exchange is on VASP's coarser grid (PRECFOCK = Fast), which by an estimate puts about 1% of such cases off by 0.02 to 0.05 eV, or over 10% of a small value.", "search": "Paths were searched with the potential PET-MAD (PET-MAD-S 1.6, learned from r²SCAN without spin), with D3(BJ) added. From 1 choice of reacting atoms it relaxed 112 poses with the bonds half made, tried to climb from 16 of them to saddles, and drove the bonds from 10 other starts, and found 25 paths, repeats included. 8 of the lowest paths were then tried in DFT. The record gives one that runs downhill from the gas if there is one, and otherwise the lowest, preferring those without side reactions. Each saddle has a negative curvature in DFT, and was followed down on both sides. A lower path, or another reaction altogether, may exist. Any barrier between the gas and the path's start wasn't searched for in DFT. Beside those counts, a second search from 40 new starts, with another learned potential, offered DFT two further paths. The lowest product was also sought by a second search, from new starts.", "clusters": "A value “on a cluster” is the slab's in HSE06-D3(BJ), plus the named method's less HSE06-D3(BJ)'s on H14O2Si5, which is cut from each structure around the reacting atoms, with H on its 9 cut bonds. A gas is its own cluster. Those runs are PySCF's, all-electron and scalar-relativistic (X2C), with density fitting and no counterpoise correction. The functionals are in x2c-TZVPPall with added diffuse functions, and the VV10 and rVV10 terms are evaluated on densities that were converged without them. CCSD(T) is on restricted Hartree–Fock orbitals in x2c-TZVPPall, with a frozen core, and without the empty natural orbitals that MP2 and HSE06 hardly fill. MP2 adds those orbitals and the step to x2c-QZVPPall with diffuse functions, without extrapolating. Whatever the cluster leaves out, such as most of a molecule's binding by dispersion, stays the hybrid's. As a test of the cut, the change from r²SCAN+rVV10 to HSE06-D3(BJ) in the barrier differs by 0.01 eV between cluster and slab, or 1% of that value. In six steps of deposition, ωB97M-V's values on a cluster lay a mean 0.07 eV (6%) from its values on the whole slab in our DFT code, mostly binding more, and 0.19 eV (25%) for one adsorption.", "zero_point_terms": "They are harmonic, from the vibrations of 12 atoms at and around the reacting bonds, with all the others held. DFT's are from central differences of 0.03 Å, which soften the turning of an X–H, so that a free H₂'s or HF's reads up to about 200i cm⁻¹. "}, "known_errors": ["Where 17 saddles from the same search were set against experiments, mostly for small molecules on silicon and metals, r²SCAN+rVV10's energy from the gas was off by 0.38 eV on average (70% of their mean size), and too low in 16. Against seven measured activation energies of eliminations from silanes, halodisilanes and germanes in the gas, r²SCAN+rVV10 with zero-point terms was off by 0.18 eV on average (8%), and missed our mark on the changes between like reactions (0.28 eV off, or about 100% of their mean size). On those molecules ωB97M-V (7%) and CCSD(T) (5%) met our marks. The highest step of one atom's removal didn't predict the measured activation energies of eight whole etches of Si and SiO₂, and missed our mark. Three of those, all by halogens or their atoms, had a stage for which no path to a stable product was found, and the other five were off by 0.8 eV on average (about 80%). These checks, and any counts of repeated searches, are from calculations in our DFT code, another code. The quickest 26 of 28 steps that were searched afresh in both codes had the same sort of outcome, though in one a search found only a part of the path. Their r²SCAN+rVV10 barriers and other energies differed by a mean 0.018 eV (under 2%), and by at most 0.05 eV but for two reaction energies (0.13 and 0.28 eV), whose searches probably found different products. The other 2 weren't compared.", "In a random 44 steps with a whole barrier, a harder search from another seed moved that by a mean 0.04 eV (3%), and lowered no highest saddle by over 0.05 eV, but in two it found only a barrier 0.3 or 0.5 eV (5 or 48%) higher. Of eight with a partial or stray path, it lowered one by 1.05 eV (75% of those barriers' mean). Of 11 with no barrier, it gave a saddle in one. ", "Energies are electronic ones, extrapolated to no smearing, with no zero-point, thermal or entropy terms and no spin–orbit coupling. They hold for this slab and coverage, and the slab's size wasn't varied for this case."], "reacting_bonds": {"mechanism_searched": "The reacting Si atom gains OH, and the Si atom from which it parts gains H.", "site_and_mechanism": "directly", "bonds_to_form": ["Si72–O77", "Si46–H78"], "bonds_to_break": ["O77–H78", "Si72–Si46"]}, "outcome": "One saddle was found on the path.", "values": [{"quantity": "barrier", "definition": "The energy of the saddle less that of the adsorbed complex. The path itself starts 0.25 eV above the latter, and no barrier between those two was calculated.", "eV": {"r²SCAN+rVV10": 1.35, "CCSD(T) on a cluster": 1.51, "HSE06-D3(BJ)": 1.38, "rev-vdW-DF2": 1.34, "RPBE": 1.45, "ωB97M-V on a cluster": 1.4}, "agreement": "The slab's 3 methods with dispersion span 0.04 eV, or 3% of r²SCAN+rVV10's value.", "zero_point_term_to_add_eV": {"r²SCAN+rVV10": -0.01}}, {"quantity": "saddle's energy from the gas", "definition": "The energy of the saddle less that of the reactants apart. It's negative where the saddle lies below the gas's level.", "eV": {"r²SCAN+rVV10": 0.96, "CCSD(T) on a cluster": 1.18, "HSE06-D3(BJ)": 1.01, "rev-vdW-DF2": 0.97, "RPBE": 1.31, "ωB97M-V on a cluster": 1.05}, "agreement": "The slab's 3 methods with dispersion agree on the sign, and span 0.05 eV, or 5% of r²SCAN+rVV10's value. RPBE, without dispersion, has the same sign as r²SCAN+rVV10.", "zero_point_term_to_add_eV": {"r²SCAN+rVV10": 0.07}}, {"quantity": "reverse barrier", "definition": "The energy of the saddle less that of the path's end.", "eV": {"r²SCAN+rVV10": 1.93, "CCSD(T) on a cluster": 2.16, "HSE06-D3(BJ)": 1.81, "rev-vdW-DF2": 1.81, "RPBE": 2.06, "ωB97M-V on a cluster": 2.06}, "agreement": "The slab's 3 methods with dispersion span 0.12 eV, or 6% of r²SCAN+rVV10's value.", "zero_point_term_to_add_eV": {"r²SCAN+rVV10": 0.07}}, {"quantity": "adsorption energy", "definition": "The energy of the adsorbed complex less that of the reactants apart. It's negative where the gas binds, before it reacts. Only places near the reacting sites were searched.", "eV": {"r²SCAN+rVV10": -0.39, "CCSD(T) on a cluster": -0.33, "HSE06-D3(BJ)": -0.37, "rev-vdW-DF2": -0.37, "RPBE": -0.14, "ωB97M-V on a cluster": -0.35}, "agreement": "The slab's 3 methods with dispersion agree on the sign, and span 0.02 eV, or 5% of r²SCAN+rVV10's value. RPBE, without dispersion, has the same sign as r²SCAN+rVV10.", "zero_point_term_to_add_eV": {"r²SCAN+rVV10": 0.07}}, {"quantity": "reaction energy", "definition": "The energy of the products apart less that of the reactants apart. It's negative where the step releases energy. The surface after was relaxed from this path's end, and may not be in its lowest form.", "eV": {"r²SCAN+rVV10": -0.81, "CCSD(T) on a cluster": -0.79, "HSE06-D3(BJ)": -0.56, "rev-vdW-DF2": -0.68, "RPBE": -0.92, "ωB97M-V on a cluster": -0.81}, "agreement": "The slab's 3 methods with dispersion agree on the sign, and span 0.25 eV, or 31% of r²SCAN+rVV10's value. RPBE, without dispersion, has the same sign as r²SCAN+rVV10.", "zero_point_term_to_add_eV": {"r²SCAN+rVV10": 0.0}}, {"quantity": "reaction energy before anything leaves", "definition": "The energy of the path's end less that of the reactants apart.", "eV": {"r²SCAN+rVV10": -0.97, "CCSD(T) on a cluster": -0.98, "HSE06-D3(BJ)": -0.8, "rev-vdW-DF2": -0.85, "RPBE": -0.75, "ωB97M-V on a cluster": -1.01}, "agreement": "The slab's 3 methods with dispersion agree on the sign, and span 0.17 eV, or 18% of r²SCAN+rVV10's value. RPBE, without dispersion, has the same sign as r²SCAN+rVV10.", "zero_point_term_to_add_eV": {"r²SCAN+rVV10": -0.01}}, {"quantity": "desorption energy of what leaves", "definition": "The energy of the products apart less that of the path's end. It includes the surface's relaxation afterwards, and no barrier to it was searched for.", "eV": {"r²SCAN+rVV10": 0.17, "CCSD(T) on a cluster": 0.19, "HSE06-D3(BJ)": 0.24, "rev-vdW-DF2": 0.16, "RPBE": -0.17, "ωB97M-V on a cluster": 0.2}, "agreement": "The slab's 3 methods with dispersion agree on the sign, and span 0.08 eV, or 47% of r²SCAN+rVV10's value. RPBE, without dispersion, has the opposite sign to r²SCAN+rVV10.", "zero_point_term_to_add_eV": {"r²SCAN+rVV10": 0.01}}], "rate_constants": {"about": "log₁₀ of rates in s⁻¹ over one saddle at one site, by harmonic transition-state theory. Each takes its method's energies, and r²SCAN+rVV10's quantum vibrations of the atoms that the zero-point terms cover, with those under 50 cm⁻¹ raised to that. The spread is that of the methods with dispersion. It isn't the whole error, since tunnelling, other paths, anharmonic motion and the other atoms' entropy are left out. None is given where a barrier is too low for the theory, or from a molecule that the method binds by under 3kT. They haven't been checked against measurements, and aren't rates of growth or etching.", "tables": [{"of": "From the gas over the saddle. It's for a free site and an ideal gas at 1 Torr, and holds while adsorbed molecules mostly desorb again. None is given where they would mostly fill the site.", "rates": [{"celsius": 25, "log10_per_second": {"r²SCAN+rVV10": -14.7, "CCSD(T) on a cluster": -18.4, "HSE06-D3(BJ)": -15.6, "rev-vdW-DF2": -14.9, "RPBE": -20.7, "ωB97M-V on a cluster": -16.3}, "spread_in_decades": 3.7}, {"celsius": 250, "log10_per_second": {"r²SCAN+rVV10": -7.4, "CCSD(T) on a cluster": -9.6, "HSE06-D3(BJ)": -7.9, "rev-vdW-DF2": -7.5, "RPBE": -10.8, "ωB97M-V on a cluster": -8.3}, "spread_in_decades": 2.2}, {"celsius": 600, "log10_per_second": {"r²SCAN+rVV10": -3.4, "CCSD(T) on a cluster": -4.7, "HSE06-D3(BJ)": -3.8, "rev-vdW-DF2": -3.5, "RPBE": -5.5, "ωB97M-V on a cluster": -4.0}, "spread_in_decades": 1.3}]}, {"of": "From the adsorbed complex over the saddle. The molecule can desorb instead, so this doesn't rank gases by how readily they react.", "rates": [{"celsius": 25, "log10_per_second": {"r²SCAN+rVV10": -11.1, "CCSD(T) on a cluster": -13.8, "HSE06-D3(BJ)": -11.6, "rev-vdW-DF2": -10.8, "RPBE": null, "ωB97M-V on a cluster": -11.8}, "spread_in_decades": 3.0}, {"celsius": 250, "log10_per_second": {"r²SCAN+rVV10": -1.5, "CCSD(T) on a cluster": -3.0, "HSE06-D3(BJ)": -1.8, "rev-vdW-DF2": -1.3, "RPBE": null, "ωB97M-V on a cluster": -1.9}, "spread_in_decades": 1.7}, {"celsius": 600, "log10_per_second": {"r²SCAN+rVV10": 3.6, "CCSD(T) on a cluster": 2.7, "HSE06-D3(BJ)": 3.4, "rev-vdW-DF2": 3.7, "RPBE": null, "ωB97M-V on a cluster": 3.3}, "spread_in_decades": 1.0}]}, {"of": "Backwards from the path's end over the saddle. The molecule can desorb instead, so this doesn't rank gases by how readily they react.", "rates": [{"celsius": 25, "log10_per_second": {"r²SCAN+rVV10": -22.7, "CCSD(T) on a cluster": -26.6, "HSE06-D3(BJ)": -20.7, "rev-vdW-DF2": -20.8, "RPBE": null, "ωB97M-V on a cluster": -25.0}, "spread_in_decades": 5.9}, {"celsius": 250, "log10_per_second": {"r²SCAN+rVV10": -8.3, "CCSD(T) on a cluster": -10.5, "HSE06-D3(BJ)": -7.2, "rev-vdW-DF2": -7.2, "RPBE": null, "ωB97M-V on a cluster": -9.6}, "spread_in_decades": 3.3}, {"celsius": 600, "log10_per_second": {"r²SCAN+rVV10": null, "CCSD(T) on a cluster": null, "HSE06-D3(BJ)": 0.0, "rev-vdW-DF2": null, "RPBE": null, "ωB97M-V on a cluster": null}}]}]}, "notes": ["A separate search over sites and conformers found no product of this equation alone that lies more than 0.05 eV below this path's."], "states": {"about": "All of these are r²SCAN+rVV10's, unless a key names another method. An atom's number is its place in the cell, and a bonded neighbour is any atom within about 1.3 times the sum of the covalent radii, which at a saddle can be a mere contact. Energies count from the surface before the step, with any arriving gas far away. An imaginary wavenumber is from DFT's curvature along a direction that the optimiser's model gave, so its size is roughly a lower limit. Stiff vibrations are the harmonic ones above 1300 cm⁻¹, of the atoms around the reacting bonds alone. A slab's gap and edges are those of the whole thin slab at its k-points, surface states and underside included, so they aren't the material's own. Those points omit Γ, so they can overstate even the slab's gap, and serve only to compare states. Where a molecule has no bound empty level, its LUMO is a state of its box. The dipole is the whole cell's, and is positive where its positive end is on top. Bader's charges are left out where their basins were doubtful, and on a slab with covalent bonds between like atoms, where their signs can mislead. Hirshfeld's are on another scale, and are usually several times smaller. ", "in_order": [{"state": "the surface before the step", "is": "a minimum", "lengths_Å": {"Si72–Si46": 2.35}, "stiff_vibrations_per_cm": [2173, 2221, 3772], "bonded_neighbours_Å": {"Si46": "Si43 2.35, Si37 2.35, Si72 2.35, Si45 2.35", "Si72": "H73 1.48, H74 1.49, O75 1.65, Si46 2.35"}, "hirshfeld_charges_e": {"Si46": -0.01, "Si72": 0.3}, "gap_eV": {"r²SCAN+rVV10": 1.43, "HSE06-D3(BJ)": 1.85}, "band_edges_from_the_vacuum_eV": {"r²SCAN+rVV10": {"highest_filled": -5.25, "lowest_empty": -3.82}, "HSE06-D3(BJ)": {"highest_filled": -5.49, "lowest_empty": -3.64}}, "dipole_e_Å": -0.12}, {"state": "the arriving gas", "is": "a molecule of H₂O", "lengths_Å": {"O77–H78": 0.96}, "stiff_vibrations_per_cm": [1629, 3778, 3882], "bonded_neighbours_Å": {"O77": "H78 0.96, H79 0.96", "H78": "O77 0.96"}, "hirshfeld_charges_e": {"O77": -0.31, "H78": 0.15}, "homo_lumo_gap_eV": {"r²SCAN+rVV10": 7.19, "HSE06-D3(BJ)": 7.95}}, {"state": "the adsorbed complex", "is": "a minimum off the path, the lowest that was found with the gas whole, which may lie at another site", "energy_eV": -0.39, "lengths_Å": {"O77–H78": 0.96, "O77–H76": 1.79, "H79–H66": 1.91}, "stiff_vibrations_per_cm": [1624, 2164, 2205, 3453, 3704, 3823], "bonded_neighbours_Å": {"H66": "Si49 1.50", "H76": "O75 0.98", "O77": "H78 0.96, H79 0.97", "H78": "O77 0.96", "H79": "O77 0.97"}, "hirshfeld_charges_e": {"H66": -0.07, "H76": 0.11, "O77": -0.23, "H78": 0.17, "H79": 0.14}, "gap_eV": {"r²SCAN+rVV10": 1.43, "HSE06-D3(BJ)": 1.85}, "dipole_e_Å": -0.14}, {"state": "the path's start", "is": "a minimum", "energy_eV": -0.15, "lengths_Å": {"Si72–O77": 3.35, "Si46–H78": 4.35, "O77–H78": 0.97, "Si72–Si46": 2.36}}, {"state": "the saddle", "is": "a saddle", "energy_eV": 0.96, "lengths_Å": {"Si72–O77": 1.83, "Si46–H78": 2.27, "O77–H78": 1.01, "Si72–Si46": 2.96}, "angles_deg": {"H78–O77–Si72": 105, "Si46–Si72–O77": 74, "O77–H78–Si46": 130, "Si72–Si46–H78": 50}, "imaginary_wavenumber_per_cm": 218, "stiff_vibrations_per_cm": [1379, 2197, 2236, 2946, 3617, 3732], "bonded_neighbours_Å": {"Si46": "Si43 2.35, Si45 2.35, Si37 2.37", "Si72": "H74 1.47, H73 1.49, O75 1.62, O77 1.83", "O77": "H79 0.97, H78 1.01, Si72 1.83", "H78": "O77 1.01"}, "hirshfeld_charges_e": {"Si46": -0.08, "Si72": 0.4, "O77": -0.12, "H78": 0.12}, "gap_eV": {"r²SCAN+rVV10": 1.42, "HSE06-D3(BJ)": 1.84}, "dipole_e_Å": 0.28}, {"state": "the path's end", "is": "a minimum", "energy_eV": -0.97, "lengths_Å": {"Si72–O77": 1.64, "Si46–H78": 1.5, "O77–H78": 2.95, "Si72–Si46": 4.32}, "stiff_vibrations_per_cm": [2134, 2185, 2270, 3817, 3860], "bonded_neighbours_Å": {"Si46": "H78 1.50, Si37 2.34, Si45 2.35, Si43 2.35", "Si72": "H73 1.47, H74 1.49, O75 1.64, O77 1.64", "O77": "H79 0.96, Si72 1.64", "H78": "Si46 1.50"}, "hirshfeld_charges_e": {"Si46": 0.06, "Si72": 0.43, "O77": -0.3, "H78": -0.07}, "gap_eV": {"r²SCAN+rVV10": 1.43, "HSE06-D3(BJ)": 1.85}, "dipole_e_Å": -0.34}, {"state": "the surface after the step", "is": "a minimum", "lengths_Å": {"Si46–H78": 1.5}, "stiff_vibrations_per_cm": [2144], "bonded_neighbours_Å": {"Si46": "H78 1.50, Si45 2.35, Si37 2.35, Si43 2.35", "H78": "Si46 1.50"}, "hirshfeld_charges_e": {"Si46": 0.06, "H78": -0.07}, "gap_eV": {"r²SCAN+rVV10": 1.43, "HSE06-D3(BJ)": 1.85}, "band_edges_from_the_vacuum_eV": {"r²SCAN+rVV10": {"highest_filled": -5.05, "lowest_empty": -3.62}, "HSE06-D3(BJ)": {"highest_filled": -5.27, "lowest_empty": -3.42}}, "dipole_e_Å": 0.0}, {"state": "the leaving gas", "is": "a molecule of SiH₄O₂", "lengths_Å": {"Si72–O77": 1.64}, "stiff_vibrations_per_cm": [2244, 2247, 3851, 3854], "bonded_neighbours_Å": {"Si72": "H73 1.48, H74 1.48, O75 1.64, O77 1.64", "O77": "H79 0.96, Si72 1.64"}, "hirshfeld_charges_e": {"Si72": 0.44, "O77": -0.31}, "homo_lumo_gap_eV": {"r²SCAN+rVV10": 7.34, "HSE06-D3(BJ)": 7.86}}]}, "structures": {"about": "Positions in Å of the reacting groups and the atoms that hold them, with the vacuum along +z. The minima and saddles are r²SCAN+rVV10's. The slab is periodic in its plane, so two bonded atoms may be printed a cell apart.", "the path's start": "Si37 5.77 5.54 13.80; Si43 1.94 5.54 13.77; Si45 3.84 2.23 13.78; Si46 3.85 4.44 14.58; Si72 3.67 4.33 16.93; H73 4.77 3.54 17.53; H74 3.66 5.71 17.50; O75 2.29 3.52 17.33; H76 1.45 3.88 17.01; O77 6.55 5.84 17.73; H78 6.41 6.68 17.29; H79 6.14 5.94 18.60", "the saddle": "Si37 5.71 5.51 13.75; Si43 1.96 5.53 13.78; Si45 3.85 2.26 13.77; Si46 3.82 4.42 14.70; Si72 3.28 4.65 17.60; H73 3.34 5.03 19.03; H74 2.23 5.50 17.01; O75 3.17 3.03 17.70; H76 3.10 2.54 16.87; O77 4.98 5.29 17.36; H78 5.11 5.30 16.36; H79 5.26 6.12 17.79", "the path's end": "Si37 5.77 5.55 13.76; Si43 1.92 5.55 13.78; Si45 3.85 2.21 13.75; Si46 3.85 4.44 14.51; Si72 2.32 4.70 18.53; H73 1.49 4.83 19.74; H74 1.98 5.74 17.52; O75 1.99 3.20 17.98; H76 2.48 2.88 17.22; O77 3.91 4.87 18.92; H78 3.89 4.42 16.00; H79 4.41 5.54 18.45"}, "run_times": ["relaxations with the learned potential PET-MAD and D3(BJ) (76 atoms): 89 s on 8 vCPUs (AMD EPYC).", "search for the step's paths with the learned potential PET-MAD and D3(BJ) (79 atoms): 1,804 s on 16 vCPUs (AMD EPYC).", "starts for a second search with the learned potential PET-MAD and D3(BJ) (79 atoms): 147 s on 8 vCPUs (Intel Xeon).", "searches for saddles and their ends with a learned potential, and not DFT (79 atoms): 176 s on one shared H100.", "single points on a second search's paths with the learned potential PET-MAD and D3(BJ) (79 atoms): 75 s on 4 vCPUs (AMD EPYC).", "search for the lowest product with the learned potential PET-MAD and D3(BJ) (79 atoms): 162 s on 16 vCPUs (AMD EPYC).", "first guesses at the step's saddles with the learned potential PET-MAD and D3(BJ) (79 atoms): 317 s on 16 vCPUs (AMD EPYC).", "relaxations with a learned potential, and not DFT (72 atoms): 10 s on one shared H100.", "checks of the proposed structures with the learned potential PET-MAD and D3(BJ) (79 atoms): 37 s on 8 vCPUs (AMD EPYC).", "single points of a molecule or a capped cluster in HSE06-D3(BJ), ωB97M-V, r²SCAN+rVV10, in a triple-zeta basis, in PySCF, 7 runs (3 to 21 atoms): 12 to 162 s each on 8 vCPUs (AMD EPYC, Intel Xeon).", "CCSD(T) of a molecule or a capped cluster in a triple-zeta basis, with MP2 in a quadruple-zeta one, in PySCF, 4 runs (3 to 18 atoms): 6 to 197 s each on 8 vCPUs (AMD EPYC, Intel Xeon).", "CCSD(T) of a molecule or a capped cluster in a triple-zeta basis, with MP2 in a quadruple-zeta one, in PySCF, 3 runs (21 atoms): 307 to 468 s each on 16 vCPUs (AMD EPYC)."]}